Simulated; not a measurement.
{"formula": "Ca2PdO4", "space_group": "Pbam", "property": "point defect", "of": {"defect": "F on O's site", "site": ["O", "4h", 0.1334, 0.8029, 0.5]}, "method": {"name": "r²SCAN supercell at one k-point, searched from several starting structures in PBEsol, corrected for its size, and set against HSE06's band edges", "program": "VASP 6.6.1, with our DFT code for the band edges and the permittivity, and pydefect 0.10.1 for the correction"}, "notes": ["Charges from +1 to −1 were calculated, in a supercell of 84 atoms whose images lie 11.0 Å apart. There, at one mean-value k-point, away from Γ, VASP relaxed eleven defect structures with PBEsol, and then, with r²SCAN, the best at each charge that the defect held. A relaxation stops, often at its first step in the second functional, once it is predicted to gain under 4 meV more in the first or 8 meV in the second, and that gain is counted. One that runs out of steps may have up to 50 meV left. The size correction (after Kumagai and Oba) uses a static permittivity of 11.3 to 13.7 by axis. Of two sites it is on the one that is lowest at a charge of +1, by 0.65 eV in PBEsol. Its other charges were started only there, and on another site its levels may differ.", "Only the nearest neighbours are listed, so longer bonds may be left out. In such a compound of Pd, HSE06's gap may be too wide as well as too narrow, and the levels' depths err with it. The edges' error also passes into the formation energies of charged states, and of those with a shallow or localised carrier."], "caution": "Some of these results are doubtful; see the notes after them.", "values": {"host_band_gap_eV": 2.44, "stable_charges": [1, 0], "further_charges_may_be_stable": true, "transition_levels": [{"charges": "+1/0", "above_valence_band_eV": null, "below_conduction_band_eV": null}], "formation_energy_with_fermi_level_at_valence_band_top_eV": {"+1": -0.43, "0": null}, "formation_energy_with_fermi_level_in_mid_gap_eV": 0.79, "growth_for_these_energies": {"chemical_potentials_from_elements_at_0_K_eV": {"F": -3.42, "O": -0.58}, "in_equilibrium_with": ["solid Ca₄PdO₆ from the Materials Project", "solid CaF₂ from the Materials Project", "solid CaPd₃O₄ from the Materials Project"]}, "unpaired_electrons": {"+1": 0, "0": 1}}, "structure": {"cell": {"a": 5.756, "b": 9.422, "c": 3.204}, "sites": [["Ca", "4g", 0.0825, 0.3151, 0], ["Pd", "2b", 0, 0, 0.5], ["O", "4g", 0.213, 0.0488, 0], ["O", "4h", 0.1334, 0.8029, 0.5]], "relaxed_in": "r²SCAN", "starting_structure": "a calculated one from the Open Quantum Materials Database"}, "ground_state": {"method": "r²SCAN", "program": "our DFT code", "energy_above_hull_meV_per_atom": 0, "magnetic_order": "none"}, "notes_on_the_results": {"notes": ["Aligned by the mean electrostatic potential, HSE06's valence-band top lies 0.99 eV below r²SCAN's, and its conduction-band bottom 0.42 eV above r²SCAN's, whose gap is 1.03 eV with the supercell's settings. Unless it is said below, a deep level stays put while those edges move, so its depth changes by that edge's shift.", "It isn't known whether the defect can turn negative.", "At a charge of +1, it has 1 Pd at 2.12 Å and 4 Ca at 2.37 Å, where O had 1 Pd at 2.01 Å and 4 Ca at 2.30 Å. At a charge of 0 the defect has the localised electron. 47% of its orbital is on one Pd, with 43% in all on four O nearby. The Pd's 5 bonds to O, of 1.93 to 2.05 Å, lengthen by between 0.00 and 0.14 Å, and its bond to F, of 2.12 Å, hardly changes.", "By these energies the crystal can't form from O₂ at 1000 K and 1 bar (−1.10 eV for O), so the growth that needs the least of that gas is taken, whether or not it is the best.", "The following capture's numbers are only for information, and aren't settled, since the energy of one of its two charges isn't. At a charge of 0 the defect can capture a hole from the valence-band top, which frees 1.68 eV. The atoms then move, by 1.7 amu^½ Å in mass-weighted distance, and give 0.69 eV to phonons, so the emission peaks at 1.00 eV. Of that relaxation, 0.18 eV is the correction for the cell's size, mostly for the ions' polarisation beyond it. The motion and its forces are only those within the cell. By the forces that set off that motion, the phonons' mean energy is 49 meV, and so the Huang–Rhys factor is 14. That makes the band 0.43 eV wide at half its height in the cold, and 0.50 eV at 300 K. The two states' parabolas cross 0.36 eV up, which is the classical barrier to capture without light. Any error in HSE06's gap passes into these energies.", "At a charge of −1 the extra electrons spread widely from each of the search's usual starting structures that settled in PBEsol, whose conduction band lies too low. A DX centre isn't ruled out.", "At a charge of 0 the electron is loosely trapped. In our tests such ones came out up to 1.1 eV deeper than in HSE06, so that charge's energy and levels aren't settled.", "These numbers aren't settled, and are only for information. With the Fermi level at the valence-band top, the formation energy came out at 1.26 eV at a charge of 0. A localised carrier's energy is from an orbital of the distorted cell without it, and moves with its band edge from r²SCAN to HSE06. Counted from the valence-band top, the runs put the level (+1/0) at 1.68 eV.", "With the Fermi level less than 0.43 eV above the valence-band top its energy is below zero, so it would form until it had pushed the Fermi level back.", "The remaining notes are on the crystal's structure and ground state.", "In our tests on compounds of Rh, Ir, Pd, Pt or Au with oxygen or a halogen, so narrow a gap in r²SCAN was typically 45 to 65% narrower than HSE06's, which may itself be too wide."], "on_the_method": {"known_error": "Twenty donors' levels were 0.15 eV from measured ones on average, but the seven deeper than 0.1 eV were 0.4 off and the worst 1.4; formation energies were 0.5 eV off for Schottky and Frenkel pairs, nearly all in halides, and a like calculation of neutral oxygen vacancies was 0.8 eV off."}}, "run_times": {"this_property": ["Our DFT code, r²SCAN single point (14 atoms, 60 k-points): 8 s on 4 vCPUs (AMD EPYC).", "Our DFT code, HSE06 single point with band energies (14 atoms, 135 k-points, bands at 3 k-points): 88 s on 16 vCPUs (AMD EPYC).", "Our DFT code, r²SCAN single point with band energies (14 atoms, 135 k-points, bands at 4 k-points): 10 s on 4 vCPUs (AMD EPYC).", "Our DFT code, r²SCAN DFPT Γ-point phonons, permittivity and Born charges with their ground state (14 atoms, 120 k-points, further k-points of its own for the field's response): 54 s on 16 vCPUs (AMD EPYC).", "pydefect, finite-size charge corrections, 13 runs: 2 to 3 s each on 4 vCPUs (Intel Xeon), summing to 28 s.", "Its runs, timed or not, include those on the perfect crystal, and any on an element, but not those behind its hull of competing phases."]}}